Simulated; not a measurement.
{"formula": "Ca2MgSi2O7", "space_group": "P-42_1m", "property": "the electronic and static permittivities, Born charges and optical vibrations at Γ", "method": {"name": "the dielectric response, starting from the crystal as relaxed in r²SCAN0", "program": "our DFT code", "run_in": "r²SCAN0", "as_run": ["Our DFT code calculated the response to a field and the vibrations at Γ by perturbation theory in r²SCAN0, for the relaxed crystal. The force constants come from a coarser k-mesh than usual, and are corrected by the change that r²SCAN shows between the two."], "by_quantity": ["birefringence: r²SCAN0, of the electrons alone, at long wavelengths; in size", "refractive index: r²SCAN0, of the electrons alone, at long wavelengths"], "in_general": "Perturbation theory gives the electronic permittivity and, except in most magnets, the Born charges. Where it can't take the ground state's functional, another stands in. Harmonic vibrations give the ions' part. Against measurements, r²SCAN's electronic permittivity was typically 5% off (HSE06's 2%), at worst 31% high or 66% low, and the top frequency 3%. Across 120 crystals, r²SCAN's static permittivity was typically 4% off below 20, and 21% above. Our DFT code gives the electrons' response and force constants. A repeat uses VASP. Our own scripts take slopes where runs give only forces or Berry phases, impose symmetry and sum rules, find the modes, and apply Gonze and Lee's formulas."}, "notes": ["Our DFT code calculated the response to a field and the vibrations at Γ by perturbation theory in r²SCAN0, for the relaxed crystal. The force constants come from a coarser k-mesh than usual, and are corrected by the change that r²SCAN shows between the two."], "structure": {"cell": {"a": 7.788, "c": 4.964}, "sites": [["Ca", "4e", 0.1681, 0.6681, 0.4955], ["Mg", "2a", 0, 0, 0], ["Si", "4e", 0.3593, 0.8593, 0.0684], ["O", "2c", 0, 0.5, 0.8156], ["O", "4e", 0.3584, 0.8584, 0.7479], ["O", "8f", 0.0819, 0.1851, 0.7829]], "relaxed_in": "r²SCAN0", "starting_structure": "a calculated one from the Materials Project"}, "values": {"electronic_permittivity": 2.58, "static_permittivity": 10.1, "refractive_index": 1.608, "birefringence": 0.007, "lowest_optical_vibration_at_Γ_in_cm⁻¹": 43, "highest_vibration_at_Γ_without_the_longitudinal_shift_in_cm⁻¹": 1058, "highest_vibration_at_Γ_with_the_longitudinal_shift_in_cm⁻¹": 1130}, "notes_on_the_results": {"notes": ["Electronic permittivity ε∞, with the ions held: 2.58 in the plane of a and b and 2.60 along c, with a mean of 2.58. Well below the gap and above the vibrations, the mean gives a refractive index of 1.608, and the birefringence is 0.007, with the higher index for a field along c.", "Born charges in e, as means over directions: Ca +2.37 (principal values +2.09, +2.35 and +2.66), Mg +1.93 (principal values +1.62, +2.08 and +2.08), Si +2.86, O1 −1.88 (principal values −2.76, −1.55 and −1.32), O2 −1.76 (principal values −2.22, −1.62 and −1.44), O3 −1.75 (principal values −2.02, −1.69 and −1.53).", "Static permittivity, with the ions free and the cell held: 11.8 in the plane of a and b and 6.74 along c, with a mean of 10.1. Of the 7.52 that the ions add to the mean, 4.03 comes from the vibration at 130 cm⁻¹ (kinetic energy 49% Ca and 41% O). The lowest vibration that adds 0.1 or more is at 72 cm⁻¹ (56% O and 29% Ca), and adds 0.30. The polar vibrations' mean frequency, weighted by what each adds and taken over inverse squares, is 149 cm⁻¹.", "Optical vibrations at Γ, without the longitudinal shift, run from 43 to 1058 cm⁻¹, and number 69. The lowest one's kinetic energy is 49% Ca and 47% O, and the highest one's 77% O and 22% Si. With the field that a long polar wave brings, the highest frequency in any direction is 1130 cm⁻¹, and that vibration's kinetic energy is 52% O and 48% Si."]}, "run_times": {"this_calculation": ["Our DFT code, r²SCAN0 DFPT Γ-point phonons with their ground state (24 atoms, 16 k-points): 49 min on 16 vCPUs (Intel Xeon).", "Our DFT code, r²SCAN DFPT Γ-point phonons with their ground state, 2 runs (24 atoms): 85 s (16 k-points) and 2.6 min (45 k-points) on 16 vCPUs (AMD EPYC).", "Our DFT code, r²SCAN0 single point (24 atoms, 8 k-points): 18 s on 16 vCPUs (AMD EPYC).", "Our DFT code, r²SCAN0 DFPT permittivity and Born charges with their ground state (24 atoms, 8 k-points): 3.3 min on 16 vCPUs (AMD EPYC).", "Together these used 15 vCPU-hours."]}}